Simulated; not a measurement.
{"formula": "La5Ir2Sn", "space_group": "I4/mcm", "property": "relaxed structure and formation energy", "method": {"name": "r²SCAN", "program": "dft", "known_error": "On alloys and other crystals with few anions or none in our tests, it missed measured formation enthalpies by 0.05 eV per atom and volumes by 1.5% on average. Its competing phases and elements may have used any of our builds. Put on one zero, their energies agreed within 0.13 meV per atom in nine of ten, but about one magnetic run in fifty ended in another state."}, "notes": ["A learned potential took the relaxation's first steps, and DFT finished it. No distortion of lower symmetry was looked for, except any that an order of spins or orbitals brings, so the crystal may be unstable against one.", "The values with spin–orbit coupling rest on a further run, with no atom moved and the spins started along c. All the others leave it out.", "The hull is built from a list of measured and predicted phases of these elements, in the same method. Most of those were relaxed by a learned potential and then loosely by DFT, which in a few left the potential's cell as it was.", "In our tests the cohesive energies of 22 transition metals missed by 0.4 eV per atom on average, and a compound carries its elements' errors in proportion.", "The states at the Fermi level are averaged over about 0.1 eV.", "A label such as La1 counts that element's sites, in the structure's order.", "The formation energy is relative to double hcp La, fcc Ir and grey Sn.", "Our list of phases has no other structure of this formula, so none was compared.", "r²SCAN puts grey tin, the reference for Sn, about 0.1 eV per atom too far below white tin, the metal (against the real difference in Mehl et al., arXiv:2010.07168). So a metal's formation energy can be about 0.1 eV too high for each Sn atom, as our fit to measured intermetallics also finds, with a wide scatter. That changes its energy above the hull only where elemental Sn is a competing phase."], "caution": "Some of these results are doubtful; see the notes after them.", "structure": {"cell": {"a": 8.134, "c": 14.198}, "sites": [["La", "4c", 0, 0, 0], ["La", "16l", 0.1605, 0.6605, 0.1322], ["Ir", "8h", 0.3586, 0.8586, 0], ["Sn", "4a", 0, 0, 0.25]], "relaxed_in": "r²SCAN", "before_relaxation": {"source": "a calculated one from the Alexandria database", "space_group": "I4/mcm", "cell": {"a": 8.141, "c": 14.121}, "sites": [["La", "4c", 0, 0, 0], ["La", "16l", 0.161, 0.661, 0.1333], ["Ir", "8h", 0.36, 0.86, 0], ["Sn", "4a", 0, 0, 0.25]]}}, "values": {"formation_energy_eV_per_atom": -0.783, "energy_above_hull_meV_per_atom": 6, "cohesive_energy_eV_per_atom": 5.43, "band_gap_eV": 0.0, "states_at_fermi_level_per_eV_per_atom": 0.89, "unenhanced_sommerfeld_coefficient_mJ_per_K2_per_mol_of_atoms": 2.09, "density_g_per_cm3": 8.47, "volume_Å3_per_atom": 29.35, "magnetic_order": "ferromagnetic", "kind_of_order_is_decided_in_this_method": false, "net_moment_μB_per_formula_unit": 0.41, "formation_energy_with_spin_orbit_eV_per_atom": -0.776, "band_gap_with_spin_orbit_eV": 0.0, "states_at_fermi_level_with_spin_orbit_per_eV_per_atom": 0.88, "dimensions_of_bonding": 3, "is_polar": false, "nearest_neighbours_Å": {"La–Ir": 2.95, "La–Sn": 3.48}, "neighbours": {"La1": "4 Ir at 3.14 Å, 2 Sn at 3.55 Å and 8 La at 3.58 Å", "La2": "3 Ir (1 at 2.95 and 2 at 3.09 Å), 2 Sn at 3.48 Å and 5 La at 3.58 to 3.93 Å", "Ir": "8 La (2 at 2.95, 4 at 3.09 and 2 at 3.14 Å) and 1 Ir at 3.25 Å", "Sn": "10 La (8 at 3.48 and 2 at 3.55 Å)"}, "lowest_mixture_of_other_formulas": [{"formula": "La5Ir3", "space_group": "P4/ncc", "share_of_atoms": 0.5, "formation_energy_eV_per_atom": -0.729, "structure_is_from": "the Materials Project"}, {"formula": "La5IrSn2", "space_group": "Pbam", "share_of_atoms": 0.5, "formation_energy_eV_per_atom": -0.85, "structure_is_from": "Alexandria"}], "energy_above_that_mixture_meV_per_atom": 6}, "notes_on_the_results": {"notes": ["Its moments are too faint for the states to be ranked, so the kind of order isn't decided.", "The relaxed crystal is itself among the listed phases, one from Alexandria.", "DFT often gives a metal weak moments that the real one lacks, so this one's may not be real."]}, "run_times": {"relaxation_and_ground_state": ["The learned potential PET-MAD, first guess at the structure, which DFT may not use (16 atoms): 14 s on 4 vCPUs (AMD EPYC).", "r²SCAN single point, 6 runs (16 atoms): from 22 s (75 k-points, light settings) to 67 s (75 k-points, spin-polarised, light settings) on 4 vCPUs (AMD EPYC), summing to 5.4 min.", "r²SCAN single point, 4 runs (16 atoms, spin-polarised): from 15 s to 57 s (both of those: 75 k-points, light settings) on 16 vCPUs (AMD EPYC), summing to 2.3 min.", "r²SCAN relaxation (16 atoms, 5×5×5 k-mesh, spin-polarised, 5 steps): 60 s on 16 vCPUs (AMD EPYC).", "r²SCAN single point with band energies (16 atoms, 200 k-points, bands at 61 k-points, spin-polarised): 68 s on 16 vCPUs (AMD EPYC).", "r²SCAN single point with density of states (16 atoms, 75 k-points, 600-point k-mesh for the density of states, spin-polarised): 48 s on 16 vCPUs (AMD EPYC).", "r²SCAN+SOC single point with density of states (16 atoms, 75 k-points, 600-point k-mesh for the density of states): 2.8 min on 16 vCPUs (AMD EPYC).", "Together these used 2.5 vCPU-hours."]}}